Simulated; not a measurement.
{"material": "bilayer PdTe₂", "family": "van der Waals bilayers", "design": {"layer": "PdTe2"}, "joint": "bilayer PdTe₂", "method": "Two layers in vacuum, at 0 K, with their atoms and lattice relaxed in r²SCAN+rVV10 (PAW, 500 eV, and 700 eV for the lattice). They are also pressed up to 1.2 Å closer and relaxed again, and the lower minimum is kept. Stiffnesses are those between the layers' centres of mass, with each plane of atoms free to move as a whole, and that for shear is the mean of two directions. The parted layers keep the joint's lattice. Where a crystal has two unlike gaps that alternate, only one is calculated. Band gaps are found on a k-mesh, where any spin–orbit shift is r²SCAN's, and any shift to HSE06 is interpolated from a mesh that may be coarser. Energies and forces have no spin–orbit coupling or dipole correction. No other stacking, magnetic order or charge-density wave is sought.", "check_against_measurements": {"summary": "Against the shear modes of few-layer graphene, hBN and 18 stacks of chalcogenides, measured by Raman scattering or pump and probe, the mean shear stiffness was 38% off in a change between two of them, and it met the check's bar only without Bi₂Te₃ (Zhao et al., 2014), which had been set aside beforehand. It was too low in every case, and by 26 to 62% in the tellurides, among them MnBi₂Te₄ (Bartram et al., 2022), the only magnet or ternary, and one crystal's softer direction was threefold off (Froehlicher et al., 2017). Against breathing modes the normal stiffness was too low in 17 of 20 crystals, and most of its error is from Bi₂Te₃ and MnBi₂Te₄, whose measurements others contradict. The gap was 0.15 Å wider on average than 26 bulk crystals' (Crystallography Open Database), or 0.08 Å without the four whose outermost atoms are pnictogens. The work of separation missed its bar, and at 0.19 J/m² off in a change did no better than predicting none.", "properties": {"shear stiffness": {"bar": "met", "least_change_taken_as_resolved": "40%"}, "normal stiffness": {"bar": "missed, with an error in a change of 76% on all 20 crystals, against a bar of 28%, and 104% for predicting no change", "least_change_taken_as_resolved": "80%"}, "gap between the layers": {"bar": "missed, with an error in a change of 0.33 Å, against a bar of 0.15, and 0.64 for predicting no change", "least_change_taken_as_resolved": "0.35 Å"}}, "failed": {"work of separation": "an error in a change of 0.19 J/m², against a bar of 0.10 and 0.19 for predicting no change"}}, "start": "The layers began as they lie in a measured crystal (the Crystallography Open Database's entry 2004955; Pell et al., Acta Crystallographica C, 1996). Their gap began at 2.39 Å. Once relaxed, they were pressed 1.0 Å closer and relaxed again, which led to the same energy, within 0.002 J/m².", "spins": "The calculation has no spin polarisation.", "k_mesh": [16, 16], "values": {"normal_stiffness_GPa_per_nm": 121.2, "breathing_mode_per_cm": 39.6, "breathing_mode_share_of_rigid_motion": 0.99, "shear_stiffness_GPa_per_nm": 48.1, "shear_modes_per_cm": [25.0, 25.0], "gap_between_outermost_nuclei_angstrom": 2.514, "nearest_atoms": "Te–Te", "nearest_distance_angstrom": 3.41, "work_of_separation_J_per_m2": 0.571, "rigid_pull_angstrom_and_J_per_m2": [[-0.361, 0.1297], [-0.181, 0.0261], [-0.001, 0.0], [0.179, 0.017], [0.359, 0.0573], [0.539, 0.1099], [0.719, 0.168], [0.899, 0.224], [1.079, 0.2685]], "one_layer_as_it_lies_in_the_joint": {"method": "HSE06 plus r²SCAN's spin–orbit shift; so small a gap may close between the mesh's points", "band_gap_eV": 0.21}, "bilayer": {"method": "r²SCAN+rVV10 without spin–orbit coupling", "band_gap_eV": 0}}, "structure_before_relaxing": {"lattice_angstrom": [[4.024, 0.0, 0.0], [-2.012, 3.4849, 0.0], [0.0, 0.0, 22.68]], "symbols": ["Pd", "Te", "Te", "Pd", "Te", "Te"], "positions_angstrom": [[0.0, 0.0, 8.784], [2.012, 1.162, 7.422], [0.0, 2.323, 10.145], [0.0, 0.0, 13.896], [2.012, 1.162, 12.535], [0.0, 2.323, 15.258]], "layer": [0, 0, 0, 1, 1, 1]}, "structure": {"lattice_angstrom": [[4.0016, 0.0, 0.0], [-2.0008, 3.4655, 0.0], [0.0, 0.0, 22.68]], "symbols": ["Pd", "Te", "Te", "Pd", "Te", "Te"], "positions_angstrom": [[0.0, 0.0, 8.722], [2.001, 1.155, 7.315], [0.0, 2.31, 10.084], [0.0, 0.0, 13.959], [2.001, 1.155, 12.597], [0.0, 2.31, 15.366]], "layer": [0, 0, 0, 1, 1, 1]}, "run_times": ["r²SCAN+rVV10 relaxation of the lattice in the DFT code, 2 runs (6 atoms): 85 to 121 s each on 4 vCPUs (Intel Xeon).", "r²SCAN+rVV10 relaxation, 3 runs (3 to 6 atoms): 10 to 62 s each on 4 vCPUs (Intel Xeon).", "r²SCAN+rVV10 single points, 6 runs (6 atoms): 73 to 392 s each on 4 vCPUs (Intel Xeon).", "r²SCAN+rVV10 band edges, 3 runs (3 to 6 atoms): 3 to 9 s each on 16 vCPUs (AMD EPYC).", "r²SCAN spin–orbit band edges (3 atoms): 20 s on 16 vCPUs (Intel Xeon).", "HSE06 band edges (3 atoms): 26 s on 16 vCPUs (Intel Xeon)."]}